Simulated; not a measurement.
{"formula": "La2CdSi2", "space_group": "P4/mbm", "property": "Bader charges", "method": {"name": "r²SCAN, with Bader's analysis of the density", "program": "our DFT code", "known_error": "In our tests on over 100 crystals, our DFT code's and VASP's mean charges of an element differed by 0.01 e in the median, and by about 0.3 e at most, in perchlorates, where our DFT code's match a calculation with all the electrons."}, "notes": ["A Bader charge is not an oxidation state: in a salt it's usually smaller, and in an alloy it also counts how the atoms share the space.", "Our own script averages the atoms' charges, and gives any maximum of the density on a bond between two like atoms of a non-metal or metalloid to those atoms.", "Electrons between the atoms, as in an electride, count as an atom's unless the density has a maximum there."], "values": {"mean_charges_e": {"La": 1.37, "Cd": -0.38, "Si": -1.18}, "mean_basin_volumes_Å3": {"La": 23.8, "Cd": 27.6, "Si": 25.8}}, "structure": {"cell": {"a": 7.542, "c": 4.459}, "sites": [["La", "4g", 0.1807, 0.6807, 0], ["Cd", "2b", 0, 0, 0.5], ["Si", "4h", 0.3885, 0.8885, 0.5]], "relaxed_in": "r²SCAN", "starting_structure": "a calculated one from the Alexandria database"}, "ground_state": {"method": "r²SCAN", "program": "our DFT code", "energy_above_hull_meV_per_atom": 0, "magnetic_order": "none"}, "run_times": {"this_property": ["Our DFT code, r²SCAN single point with Bader charges (10 atoms, 350 k-points): 25 s on 4 vCPUs (Intel Xeon)."]}}